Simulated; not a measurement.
{"formula": "Na3GaB4O9", "space_group": "P2_1/m", "property": "refractive index and optical absorption", "method": {"name": "r²SCAN by independent particles, moved to HSE06's gap, without excitons, local fields, phonons or spin–orbit coupling", "program": "dft", "known_error": "In our tests on 54 crystals with direct gaps over 1.2 eV, it missed the refractive index measured below the gap by 3% on average, while Abbe numbers were about a quarter too high, and absorption near the edge was often only half the measured."}, "notes": ["The onsets share the error of HSE06's gap. In our tests on 19 crystals other than halides to which it gave over 6 eV, HSE06 missed the measured gap, mostly an edge of absorption, by 0.65 eV on average, and was usually too narrow.", "The remaining notes are on the crystal's structure and ground state.", "The gap in r²SCAN is typically 20 to 30% too narrow, by our tests."], "structure": {"cell": {"a": 6.216, "b": 8.688, "c": 6.794, "beta": 99.28}, "sites": [["Na", "2e", 0.0767, 0.25, 0.0045], ["Na", "4f", 0.2477, 0.5332, 0.3231], ["Ga", "2e", 0.2925, 0.25, 0.6343], ["B", "2e", 0.484, 0.25, 0.2798], ["B", "2e", 0.6229, 0.25, 0.9719], ["B", "4f", 0.2541, 0.5446, 0.7804], ["O", "2e", 0.2824, 0.25, 0.3635], ["O", "2e", 0.4335, 0.25, 0.0656], ["O", "2e", 0.576, 0.25, 0.7586], ["O", "4f", 0.137, 0.0867, 0.72], ["O", "4f", 0.2346, 0.6106, 0.9602], ["O", "4f", 0.3839, 0.6081, 0.6553]], "relaxed_in": "r²SCAN", "starting_structure": "a measured one from the Crystallography Open Database"}, "values": {"refractive_index_at_long_wavelengths": 1.57, "electronic_permittivity": 2.45, "refractive_index_at_589_nm": 1.58, "refractive_index_at_589_nm_by_polarisation": {"at 33° from a": 1.55, "along b": 1.57, "at 24° from c": 1.6}, "birefringence_at_long_wavelengths": 0.044, "birefringence_at_589_nm": 0.046, "abbe_number": 73, "onset_of_direct_absorption_at_1_per_μm_eV": 6.87, "onset_above_band_gap_eV": 0.5, "onset_of_direct_absorption_at_10_per_μm_eV": 7.67, "direct_absorption_at_589_nm_per_μm": 0, "efficiency_of_an_ideal_solar_cell_0.5_μm_thick_by_direct_absorption_percent": 0.0}, "ground_state": {"method": "r²SCAN", "program": "dft", "energy_above_hull_meV_per_atom": 0, "magnetic_order": "none"}, "notes_on_the_results": {"notes": ["Every transition is moved up by 1.19 eV, which makes the least direct gap 6.37 eV, as in HSE06. That is also its band gap.", "The transition across r²SCAN's least direct gap, at Γ, is weak: its Kane energy 2|p|²/m is 0.29 eV, as a mean over polarisations. The first transition at that point whose mean Kane energy is 1 eV or more lies 0.79 eV higher.", "Direct absorption that is under 1 per μm, but can still matter in a thick piece, begins at the least direct gap of 6.37 eV.", "Some polarisation reaches 1 per μm at 6.50 eV, and at 7.36 eV all of them do, a spread of 0.86 eV. The first polarisation lies along b and the last nearly perpendicular to the bc plane, 90° apart.", "Up to 13 eV, the mean ε₂, smoothed, has a peak of 2.4 at 10.4 eV."]}, "run_times": {"this_property": ["HSE06 single point with band energies (34 atoms, 20 k-points, bands at 6 k-points): 40 s on 16 vCPUs (AMD EPYC).", "r²SCAN single point with independent-particle optics, 2 runs (34 atoms, 48 k-points): 20 s (1 k-point for the optics, 57 empty bands) and 3.2 min (86 empty bands) on 16 vCPUs (AMD EPYC).", "Together these used 67 vCPU-minutes."]}}